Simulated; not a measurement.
{"kind": "the pinning of a ferroelectric domain wall by a point defect", "material": "HfO₂", "phase": "the polar orthorhombic phase (Pca2₁), with its long axis a, its polar and spacer layers of oxygen stacked along b, and its polar axis c. Its non-polar parent is taken as the cubic fluorite", "condition": "on its own relaxed lattice", "wall": "180° wall on (010), with the tetragonal pattern kept and the polar layers in register", "domains": "B is A under the operation (−a,b,−c) about a cation's site of the cubic fluorite. The tetragonal pattern is the oxygen columns' alternating shift along a.", "route": "As the wall moves, each oxygen stays within its own tetrahedron of cations.", "defect": "a vacancy of O, with a charge of +1", "site": "at (0.25, 0.75, 0.25) of the non-polar parent's cell. The oxygen's site has 3 cation neighbours in A and 3 in B", "method": "Plane-wave PAW DFT at 0 K, with no applied field and no zero-point energy, in our DFT code, whose builds are named with the runs below. The main method is r²SCAN+rVV10, on whose forces the structures were relaxed. The periodic cell has 216 sites and two walls, and is 45 Å long. Its vectors are held at the clean cell's, midway through a step. The defect repeats every 7.3 Å along the wall, one to 53 Å², and every energy is for that area. A uniform background balances its charge, with no correction. Its images make a charged sheet, whose field can attract a wall that is more polarisable than a domain. One wall was put at 4 places, 5.0 Å apart. At each, the defect began on its own site, wherever the switching had carried that, and its diffusion wasn't searched. Deep in a domain the defect lies 12.6 Å or more from either wall. Each time DFT relaxed it, the learned potential PET-MAD then relaxed 11 shaken copies, and DFT tried the lowest other forms that it found, and those from the wall's other places, if any. PET-MAD also relaxed up to 22 starts each time with one nearby oxygen moved by about 1 Å. DFT tried up to three low forms from those, and any like forms from the other places, short of a hop, which lowered none of the structures. Switching carries the defect along, and a wall that leaves it behind wasn't calculated. A wall's stated distance leaves out any slide or lean of under a fifth of a step. At its lowest place, the host's moves and any empty site count from a clean cell whose wall lies only about there, which can shift them by 0.1 Å or more. A climbing elastic band joins each place to the next. It began on the clean wall's path, and on another too where PET-MAD found a lower one from other orders of the moving rows. The values in r²SCAN, PBEsol, LDA and HSE06 are single points on the main method's structures, stretched to each one's own lattice, which tend to agree better than separate relaxations would. At this wall the LDA can favour the form halfway through a step, where it usually has no point. So its barriers, which count from a band's ends, can lie far under its highest climbs, as they did by 21 to 69% in three alloys that are rich in Zr. Our DFT code's energies are on a shifted 2×2×1 k-mesh, at a cutoff of 540 eV (510 in HSE06). Its search for lower electronic states was on for each of those points, and the defect's were spin-polarised.", "numerical_checks": "For 55 cases in AlN, GaN and ZnO, a cell of 1.5 or 2 times the area, with longer columns, changed 54 bindings by 0.012 eV on average (7% of their mean size, and 0.15 eV at most, though some under 0.04 eV rose by half or more), and one by 0.22 eV, or 46% (GaN's N vacancy with a charge of +3, which took another form in the wider cell). But the barrier through the defect, less the clean wall's, fell in 46 of the 47 that have one, on average by about 100% of its mean size, and in nine enough to change its sign. For three defects in PbTiO₃, at 2.25 times the area, those two changes were 27% and 87%. For six at HfO₂'s Pbca wall, at twice the area, they were 7% and 104%, and for a charged vacancy the second changed sign. At another of HfO₂'s (010) walls three bindings fell by 8 to 38%, most for a charged vacancy that had held the wall partway through a step. So barriers, and such bindings, hold only for the cell that is named. Other walls of fluorites, and the niobates, hadn't been compared so. In 16 cases VASP's bindings on the same structures differed by 4% on average. Three times as many shaken copies changed none of 15 defects in AlN, HfO₂ and PbTiO₃ by over 1 meV, but shakes can miss a lower form altogether. Only fluorites can have had such starts, and the method says if they did. ", "series": ["The 180° wall on (010), with the tetragonal pattern kept and the polar layers in register, moving so that each oxygen stays within its own tetrahedron of cations, in HfO₂, on its own relaxed lattice, with a defect at (0.25, 0.75, 0.25) of the non-polar parent's cell, in a supercell of 216 sites, changing the defect", "The 180° wall on (010), with the tetragonal pattern kept and the polar layers in register, moving so that each oxygen stays within its own tetrahedron of cations, with a vacancy of O, with a charge of +1, at (0.25, 0.75, 0.25) of the non-polar parent's cell, in a supercell of 216 sites, changing the crystal"], "lab_check": "No measured wall energy, barrier or binding energy was found for HfO₂ or ZrO₂, so these values are unchecked. Of the first twelve 180° walls calculated in Hf₀.₅Zr₀.₅O₂, the main method's lowest is the one that is locally Pbca, which is the one that has been imaged (PMC8814215). That is a weak test, since earlier calculations agree. A preprint's line scans find more La at two of HfO₂'s walls than in the domains (arXiv:2603.15041), and our mark, set beforehand, was that La paired with a vacancy binds by over 0.05 eV at more than half of the walls. It does so at four of the six that were calculated, one of them by only 0.07 eV, and the other two give no binding, since the vacancy hops. That too is weak, as it tests only a sign, and our rule for telling a hop was settled after those runs.", "doubts": ["Some of these results are doubtful; see the notes after them."], "frame": "The wall lies in the xy plane, with the domain A above it and B below, and a step moves it upwards, so that B grows. From the non-polar parent, A's cations are shifted against its anions towards +x, and B's towards −x, and at a 90° wall both towards +z as well. A row is a line of atoms along x.", "meanings": "The binding energy is how far the lowest of the wall's places lies below the defect deep in the domain that it prefers. It's about zero or negative for a defect that repels the wall. It's counted from the named site, and another may be far lower even in a domain. The highest climb is the largest rise from any place to a later one as the wall passes, where steps beyond those calculated are taken to have the clean barrier.", "binding_energy_eV": {"r²SCAN+rVV10": 0.08, "r²SCAN": 0.074, "PBEsol": 0.065, "LDA": 0.067, "HSE06": 0.073}, "energy_deep_in_B_less_that_deep_in_A_eV": {"r²SCAN+rVV10": -0.006, "r²SCAN": -0.007, "PBEsol": -0.006, "LDA": -0.005, "HSE06": -0.009}, "clean_wall's_barrier_eV": {"r²SCAN+rVV10": 0.264, "r²SCAN": 0.282, "PBEsol": 0.234, "LDA": 0.191, "HSE06": 0.254}, "barrier_of_the_step_through_the_defect_upwards_and_downwards_eV": {"r²SCAN+rVV10": [0.015, 0.016], "r²SCAN": [0.028, 0.029], "PBEsol": [0.028, 0.028], "LDA": [0.008, 0.007], "HSE06": [0.025, 0.027]}, "highest_climb_to_pass_the_defect_upwards_and_downwards_eV": {"r²SCAN+rVV10": [0.344, 0.35], "r²SCAN": [0.356, 0.364], "PBEsol": [0.299, 0.305], "LDA": [0.277, 0.277], "HSE06": [0.327, 0.336]}, "agreement": "The methods agree on the sign of the defect's binding energy to the wall, and span 19% of the largest value. The methods agree on the sign of the barrier of the step through the defect, as the mean of its two directions, less the clean wall's, and span 28% of the largest value. The methods agree on the sign of the highest climb to pass the defect, in the harder direction, less the clean wall's barrier, and span 20% of the largest value.", "as_the_wall_passes": {"states": ["defect deep in A", "wall 7.6 Å below the defect", "top of band 1", "wall 2.5 Å below the defect", "top of band 2", "wall 2.5 Å above the defect", "top of band 3", "wall 7.5 Å above the defect", "defect deep in B"], "energies_eV": {"r²SCAN+rVV10": [0.0, -0.009, 0.241, -0.086, -0.071, -0.087, 0.241, -0.009, -0.006], "r²SCAN": [0.0, -0.01, 0.245, -0.081, -0.052, -0.082, 0.245, -0.011, -0.007], "PBEsol": [0.0, -0.008, 0.223, -0.07, -0.042, -0.07, 0.223, -0.008, -0.006], "LDA": [0.0, -0.006, 0.205, -0.072, -0.065, -0.072, 0.205, -0.006, -0.005], "HSE06": [0.0, -0.011, 0.218, -0.08, -0.055, -0.082, 0.218, -0.014, -0.009]}}, "in_r²SCAN+rVV10": {"clean_wall_energy_mJ_per_m2": 420, "single_domain": {"lattice_Å": {"a": 5.231, "b": 5.018, "c": 5.043}, "change_of_polarisation_as_the_wall_passes_by_Berry_phases_µC_per_cm2": 108.0}, "deep_in_A": {"a vacancy of O": {"distances_of_the_nearest_counter_ions_from_the_empty_site_Å": [2.14, 2.21, 2.24, 3.23]}, "furthest_move_of_a_host_atom": "O, by 0.17 Å"}, "deep_in_B": {"a vacancy of O": {"distances_of_the_nearest_counter_ions_from_the_empty_site_Å": [2.14, 2.21, 2.24, 3.23]}, "furthest_move_of_a_host_atom": "O, by 0.17 Å"}, "at_the_lowest_of_the_wall's_places": {"a vacancy of O": {"distances_of_the_nearest_counter_ions_from_the_empty_site_Å": [2.06, 2.16, 2.29, 3.05]}, "furthest_move_of_a_host_atom": "O, by 0.25 Å"}}, "from_the_last_filled_level_to_the_first_empty_one_on_the_k-mesh_deep_in_A_deep_in_B_and_at_the_lowest_place_eV": {"about": "The charged sheet bends the bands across this cell, which can narrow these by 1 eV or more, and in a squat cell its images can widen them. So they're neither the crystal's gap nor a lone defect's level.", "r²SCAN+rVV10": [1.47, 1.47, 1.48], "HSE06": [2.06, 2.06, 2.07], "with_the_walls_and_no_defect": {"r²SCAN+rVV10": 4.94, "HSE06": 6.09}}, "structure_in_r²SCAN+rVV10": {"about": "The atoms within 3.9 Å of the defect at the lowest of the wall's places, in Å from it.", "atoms": ["Hf 0.884 0.819 1.675", "Hf -1.766 0.619 -1.082", "Hf 0.845 -1.833 -1.079", "O -0.448 -0.713 -2.230", "O 2.324 -1.006 0.132", "O -0.028 2.489 0.506", "O -0.026 -2.564 0.537", "O -2.542 -1.054 0.021", "O -0.388 -0.724 2.681", "O -0.415 1.878 -2.060", "O 2.524 1.514 0.561", "O -2.557 1.527 0.521", "Hf -1.695 -1.947 1.621", "O 2.087 -0.484 -2.387", "O -0.508 1.805 2.831", "Hf 3.307 0.590 -1.040", "O 2.088 -0.354 2.900", "Hf 0.856 0.890 -3.417", "O 2.107 2.175 -2.044", "Hf 0.807 3.477 -1.049", "O -2.965 -0.458 -2.412"]}, "notes_on_the_results": {"doubts": ["Band 2 passes a form that lies at least 5 meV below both its ends (23% of its height), which the values leave out."]}, "run_times": ["r²SCAN+rVV10 relaxation of the unit cell in our DFT code, with starts or steps proposed by the learned potential PET-MAD, and its Berry phases (12 atoms): 73 s on 8 vCPUs (AMD EPYC).", "r²SCAN+rVV10 relaxations and elastic bands of a clean wall in our DFT code, with starts or steps proposed by the learned potential PET-MAD (108 atoms): 2,751 s on 8 vCPUs (AMD EPYC).", "r²SCAN+rVV10 single points in our DFT code, with a search for lower electronic states (108 atoms): 905 s on 8 vCPUs (AMD EPYC).", "r²SCAN+rVV10 relaxations and elastic bands of the clean wall in the defect's cell, in our DFT code, with starts or steps proposed by the learned potential PET-MAD (216 atoms): 5,193 s on 32 vCPUs (Intel Xeon).", "r²SCAN+rVV10 relaxations of the defect with the wall at one place, in our DFT code, with starts or steps proposed by the learned potential PET-MAD, 6 runs (215 atoms): 871 to 5,119 s each on 32 vCPUs (Intel Xeon).", "r²SCAN+rVV10 relaxations in our DFT code, where the defect's forms at the wall's places differed, from each other's: 5 s on 32 vCPUs (AMD EPYC).", "a search by the learned potential PET-MAD for forms of the defect with one anion moved far, and r²SCAN+rVV10 relaxations in our DFT code of any low ones, 6 runs (215 atoms): 313 to 911 s each on 32 vCPUs (AMD EPYC).", "r²SCAN+rVV10 elastic bands of one step of the wall, in our DFT code, with starts or steps proposed by the learned potential PET-MAD, 3 runs (215 atoms): 3,021 to 4,577 s each on 32 vCPUs (AMD EPYC, Intel Xeon).", "r²SCAN+rVV10 single points in our DFT code, with a search for lower electronic states, 2 runs (215 to 216 atoms): 1,801 to 5,405 s each on 32 vCPUs (AMD EPYC 9755, Intel Xeon).", "r²SCAN relaxation of the unit cell in our DFT code, with starts or steps proposed by the learned potential PET-MAD, and its Berry phases (12 atoms): 61 s on 8 vCPUs (AMD EPYC).", "r²SCAN single points in our DFT code, with a search for lower electronic states, 2 runs (215 to 216 atoms): 1,741 to 4,698 s each on 32 vCPUs (Intel Xeon).", "PBEsol relaxation of the unit cell in our DFT code, with starts or steps proposed by the learned potential PET-MAD, and its Berry phases (12 atoms): 63 s on 8 vCPUs (AMD EPYC).", "PBEsol single points in our DFT code, with a search for lower electronic states, 2 runs (215 to 216 atoms): 704 to 3,691 s each on 32 vCPUs (AMD EPYC 9755, Intel Xeon).", "LDA relaxation of the unit cell in our DFT code, with starts or steps proposed by the learned potential PET-MAD, and its Berry phases (12 atoms): 55 s on 8 vCPUs (AMD EPYC).", "LDA single points in our DFT code, with a search for lower electronic states, 2 runs (215 to 216 atoms): 503 to 3,958 s each on 32 vCPUs (AMD EPYC 9755).", "HSE06 relaxation of the unit cell in our DFT code, with starts or steps proposed by the learned potential PET-MAD (12 atoms): 63 s on 8 vCPUs (AMD EPYC).", "HSE06 single points in our DFT code, with a search for lower electronic states, 2 runs (215 to 216 atoms): 4,832 to 28,088 s each on 60 vCPUs (Intel Xeon)."]}